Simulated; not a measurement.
{"material": "amorphous La₅₄Hf₄₆ oxide", "nominal_atomic_percent": {"Hf": 16.85, "La": 19.78, "O": 63.37}, "how_its_cells_were_made": "The learned potential PET-MAD-S 1.6 cooled 6 melts of about 101 atoms (starting temperature 4300 to 4500 K) at 94 to 99 K/ps, with its pressure corrected to DFT's, to 45% of their starting temperature, and then to 300 K in a few ps. VASP, in r²SCAN+rVV10 without spin, then relaxed each glass's atoms and volume at 0 K. Springs kept the hot anions from pairing. So fast a quench leaves more disorder than a real glass has, and the composition may really crystallise or unmix.", "cells": 6, "density": {"method": "The volume that VASP's r²SCAN+rVV10 gave after the learned potential's quench.", "known_error": "It was 4% from the measured density (root mean square) in 45 oxide glasses and dense films.", "g_per_cm3": 7.44}, "thermal_conductivity": {"method": "Calculated by the harmonic theory of Allen and Feldman, in r²SCAN+rVV10 without spin, by our plane-wave PAW DFT code. That relaxed each cell's atoms again at its volume, to 0.003 eV/Å, and found its force constants by perturbation theory, at 500 eV and Γ. They were interpolated to 4×4×4 wavevectors, with the long-ranged forces of the Born charges. A mode's diffusivity sums its couplings to the others by the heat flux, and we gave that sum's delta function a Gaussian's standard deviation of 0.89 to 0.93 meV, which is four spacings of the lower half of the modes. The modes have Bose–Einstein statistics, and the structure is frozen at every temperature. Anharmonicity, the long free paths of sound waves, any electrons' heat and a film's interfaces are left out.", "known_error": "It usually reads low, and it failed its check on films. For about 55 bulk oxide glasses at room temperature, it gave a median 0.8 of the measured value, and 0.65 to 1.1 for eight in ten. About a quarter of those were measured as diffusivities, which we multiplied by our own heat capacities. For 19 oxide and nitride films the median was 0.8 too, but that range was 0.5 to 1.6, and it predicted the changes between one laboratory's films no better than assuming none. In–Zn and In–Ga–Zn oxides read 0.45 to 0.75, and no oxide of Hf or Zr could be checked. Other temperatures are nearly unchecked, and the cold values can be much lower still, as Si₃N₄'s was at 100 K.", "numerical_tests": "In tests on three to fourteen oxide cells each, other k-points, a higher cutoff or HSE06 moved the value at 300 K by under 2%. Twice the atoms moved Al₂O₃'s by 2%, and SiO₂'s by −1 ± 8%. VASP's force constants, with our own sum, agreed within 3% in two cells.", "cautions": ["Some of these results are doubtful; see the notes after them."], "at_300_k_w_per_m_k": 0.735, "its_standard_error_over_the_cells": 0.01, "by_cell_at_300_k_w_per_m_k": {"1": 0.7, "2": 0.747, "3": 0.697, "4": 0.735, "5": 0.769, "6": 0.759}, "thermal_diffusivity_at_300_k_mm2_per_s": 0.331, "by_temperature_w_per_m_k": {"100 K": 0.406, "150 K": 0.537, "200 K": 0.629, "250 K": 0.692, "300 K": 0.735, "400 K": 0.786, "500 K": 0.813, "600 K": 0.829}, "notes_on_the_results": {"cautions": ["In cell 4, some interpolated modes away from Γ are imaginary, and are left out."]}}, "minimum_thermal_conductivity": {"method": "Cahill and Pohl's formula, for comparison, with the speeds of sound from Voigt's averages of VASP's r²SCAN+rVV10 elastic constants. For those a learned potential proposed how the ions follow a strain.", "known_error": "For about 75 oxides and nitrides, the value at 300 K was a median 1.0 times the measured one, and 0.7 to 1.6 for eight in ten. Such cells' Young's moduli average about a fifth under the measured ones, so the speeds are probably a tenth low.", "longitudinal_and_transverse_speeds_km_per_s": [4.4, 2.2], "at_300_k_w_per_m_k": 0.74, "at_high_temperature_w_per_m_k": 0.8}, "thermodynamics": {"method": "Our harmonic sums over the same r²SCAN+rVV10 modes of our DFT code, at constant volume.", "known_error": "They weren't checked against measurements. They leave out anharmonicity, expansion, the glass transition and the configurational entropy.", "heat_capacity_j_per_g_k": {"100 K": 0.144, "150 K": 0.204, "200 K": 0.247, "250 K": 0.277, "300 K": 0.299, "400 K": 0.325, "500 K": 0.339, "600 K": 0.347}, "vibrational_entropy_at_300_k_j_per_k_and_mole_of_atoms": 23.9, "zero_point_energy_mev_per_atom": 57.2}, "vibrations": {"method": "Our sums over the same harmonic r²SCAN+rVV10 modes and Allen–Feldman diffusivities of our DFT code, with the cells pooled. A participation ratio is 1 where all atoms share a mode's energy equally.", "known_error": "They weren't checked against measurements. In four cells of various glasses, VASP's wavenumbers agreed within about 5 cm⁻¹ (root mean square). So small a cell describes the lowest band poorly, and overstates a localised mode's participation ratio.", "columns": ["per cent of the modes", "their mean diffusivity in mm²/s", "per cent of the conductivity at 300 K", "their mean participation ratio at Γ", "per cent of the infrared intensity at Γ, by the Born charges of every cell"], "by_wavenumber_per_cm": {"0 to 50": [3.1, 0.685, 7.8, 0.23, 0.3], "50 to 100": [11.2, 0.459, 19.0, 0.27, 1.4], "100 to 150": [12.1, 0.379, 16.6, 0.3, 3.1], "150 to 200": [10.5, 0.296, 11.0, 0.36, 6.4], "200 to 250": [8.5, 0.225, 6.5, 0.36, 9.5], "250 to 300": [8.0, 0.267, 6.9, 0.33, 18.3], "300 to 350": [8.0, 0.298, 7.3, 0.33, 20.1], "350 to 400": [7.4, 0.304, 6.5, 0.32, 12.1], "400 to 450": [6.5, 0.295, 5.2, 0.29, 7.4], "450 to 500": [6.2, 0.29, 4.5, 0.27, 6.7], "500 to 550": [5.8, 0.295, 3.9, 0.27, 5.9], "550 to 600": [4.2, 0.298, 2.6, 0.25, 4.1], "600 to 650": [2.7, 0.29, 1.4, 0.22, 2.0], "650 to 700": [2.8, 0.16, 0.8, 0.16, 1.2], "700 to 750": [2.0, 0.07, 0.2, 0.12, 0.8], "750 to 800": [0.9, 0.026, 0.0, 0.05, 0.5], "800 to 850": [0.1, 0.016, 0.0, 0.04, 0.1]}}, "dielectric_response": {"method": "Perturbation theory in r²SCAN+rVV10 by our DFT code, on a shifted 2×2×2 mesh, with the ions' part from the harmonic modes at Γ. One soft mode can dominate that part in a cell, so these are medians over every cell.", "known_error": "These weren't themselves checked against measurements. In 356 oxide cells both constants were a median 2% above those of a method in VASP, whose static constant erred by about 25% against measured oxides. That one was 1.6 to 1.8 times too high for five of nine films with much La or Zr, and only 0.4 to 0.6 of the four highest measured constants, those of Nb₂O₅, SrTa₂O₆, LaLuO₃ and a bismuth borate.", "electronic_dielectric_constant": 4.22, "static_dielectric_constant": 23.5, "mean_born_charges_e": {"Hf": 4.74, "La": 4.15, "O": -2.56}}, "run_times": ["r²SCAN+rVV10 relaxation, perturbation theory with a field and Allen–Feldman sums in our DFT code, 6 runs (101 atoms): 877 to 1,027 s each on 16 vCPUs (AMD EPYC)."]}